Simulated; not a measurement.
{"formula": "VSe2", "space_group": "P-3m1", "property": "relaxed structure and ground state", "method": {"name": "OFR2", "program": "VASP 6.6.1", "in_general": "The crystal is relaxed with density functional theory in VASP, a plane-wave PAW code, using OFR2, a meta-GGA functional that takes the density's Laplacian in place of the orbitals' kinetic energy, with spin. DFT starts from a learned potential's guess (PET-MAD or PET-OMat) where that lies near the starting structure, and from the starting structure too where the guess goes far. A few collinear magnetic orders are tried wherever a moment survives, and the relaxation keeps the starting symmetry unless such an order lowers it. All this is at 0 K, for perfectly ordered crystals, without zero-point energy, spin–orbit coupling, a Hubbard U or long-range dispersion forces. VASP gives the energies, forces and stresses, and our own optimiser moves the atoms and the cell, with the stress corrected for the finite cutoff. In our tests 14 of 17 magnets with up to four atoms gave a result, for 4 to 38 core-hours each, and most larger ones hadn't after three hours on 16 CPUs. Its stress missed its energy's slope by enough to move the volumes of elemental H, Mn and Fe by 4 to 5%, and its forces on Zr were noisy by up to 0.08 eV/Å. Two elements that it doesn't take here converged in it to energies that seem too low by over 0.1 eV per atom, and a compound could do the same.", "caveats": ["The ground state's runs didn't search the filling of the open d or f shell, so a state of lower energy, perhaps with a gap, may have been missed.", "In our tests this functional took one or more elements, which it isn't run on, to energies that seem too low by over 0.1 eV per atom. A compound could do the same."]}, "values": {"volume_Å3_per_atom": 19.72, "density_g_per_cm3": 5.86, "formation_energy_eV_per_atom": -0.781, "band_gap_eV": 0.0, "magnetic_order": "antiferromagnetic", "net_spin_moment_μB_per_formula_unit": 0.0, "largest_atomic_spin_moment_μB": 0.95}, "structure": {"cell": {"a": 3.338, "c": 6.131}, "sites": [["V", "1a", 0, 0, 0], ["Se", "2d", "1/3", "2/3", 0.2526]], "relaxed_in": "OFR2", "starting_structure": "a calculated one from the Materials Project", "before_relaxation": {"space_group": "P-3m1", "cell": {"a": 3.426, "c": 6.35}, "sites": [["V", "1a", 0, 0, 0], ["Se", "2d", "1/3", "2/3", 0.2413]]}}, "notes_on_the_results": {"notes": ["Relaxed VSe₂: space group P-3m1, 3 atoms in the primitive cell, 19.72 Å³ per atom, 5.86 g/cm³", "Neighbours: V has 6 Se at 2.47 Å and 6 V at 3.34 Å [VSe₆ octahedron, angles 85 to 95°]. Se has 3 V at 2.47 Å.", "The strongest bonds, judged by their lengths, form layers, and the shortest contact between those is Se–Se at 3.59 Å.", "DFT ends in this structure both from the starting structure and from a learned potential's guess.", "Formation energy: −0.781 eV per atom, from bcc V (space group Im-3m) and trigonal Se (space group P3_121).", "Magnetism: undecided, since the lowest states are too close to rank with confidence. One has a net moment of 1.0 μB per formula unit, and the results here are for another, which is antiferromagnetic, with no net moment. Spins are opposed in 1/3 of the V–V pairs at 3.34 Å. The spins form (100) layers 2.9 Å apart, two up and two down. The moments within atomic spheres, whose radii are about 0.4 of each atom's shortest bond and so grow with it, are V ±0.95, Se ±0.03 μB.", "This is the lowest state found from nine collinear starts. On the structure relaxed from parallel spins, rougher runs with fewer k-points give the states these energies in meV per V, by the share of V–V pairs that are opposed: parallel, 0; none at 3.35 Å and all at 6.15 Å, +2.6; 2/3 at 3.35 Å and none at 6.15 Å, +16.4; 2/3 at 3.35 Å and all at 6.15 Å, +17.8; this order (1/3 at 3.35 Å and none at 6.15 Å), +21. With each relaxed and with the full k-points, this state lies 2.7 meV per V below parallel spins. The list leaves out further states, from +24 up.", "This order strains the crystal by up to 0.5% and shifts atoms by up to 0.08 Å, which is averaged out in the structure above. Before that averaging, V has 6 Se (1 at 2.44, 4 at 2.47 and 1 at 2.52 Å).", "Band gap (OFR2): none, so it is a metal. The density of states at the Fermi level, averaged over about 0.1 eV, is 0.31 per eV per atom."]}, "run_times": {"this_calculation": ["VASP, OFR2 single point, 7 runs (light settings): from 25 s (3 atoms, 450 k-points) to 5.6 min (3 atoms, 72 k-points, spin-polarised) on 4 vCPUs, summing to 10 min.", "VASP, OFR2 single point, 7 runs (spin-polarised, light settings): from 1.9 min (6 atoms, 250 k-points) to 12 min (6 atoms, 288 k-points) on 16 vCPUs, summing to 34 min.", "The learned potential PET-OMat, finite-difference Hessian to precondition DFT's relaxation, 11 runs: from 8 s (3 atoms) to 13 s (12 atoms) on 4 vCPUs, summing to 1.8 min.", "VASP, OFR2 relaxation, 7 runs (spin-polarised): from 16 min (3 atoms, 2,187 k-points, 3 steps) to 3.7 h (12 atoms, 90 k-points, 13 steps) on 16 vCPUs, summing to 11 h.", "VASP, OFR2 relaxation, 2 runs (3 atoms, 196 k-points, spin-polarised): 17 min (7 steps) and 20 min (8 steps) on 4 vCPUs (Intel Xeon).", "VASP, OFR2 relaxation, 2 runs (12 atoms, 576 k-points, spin-polarised): 49 min (4 steps) and 2.5 h (5 steps) on 32 vCPUs (Intel Xeon).", "VASP, OFR2 single point with band energies (12 atoms, 576 k-points, bands at 156 k-points, spin-polarised): 14 min on 32 vCPUs (Intel Xeon).", "Together these used 298 vCPU-hours."]}}